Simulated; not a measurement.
{"formula": "C11H16N2O6Zn", "space_group": "P1", "property": "Seebeck coefficient against doping and temperature", "of": {"carriers": "electrons"}, "method": {"name": "Boltzmann equation at a constant relaxation time, on HSE06's bands with spin–orbit coupling, as our own script fitted them to its levels and r²SCAN's", "program": "The DFT code and BoltzTraP2 26.3.1", "known_error": "In our only tests with gaps over 1 eV in r²SCAN, on three oxides and TiCoSb, whose gaps reach 2.2 eV, it fell short of all 14 measured coefficients, typically by a third."}, "notes": ["BoltzTraP2 interpolated the bands from 173 k-points that symmetry leaves distinct, and misses further points near the edges by about 1 meV.", "Each mass is that of one parabolic band with as many electrons and the same conductivity or Seebeck coefficient.", "The values without an axis are for grains of all orientations side by side. In so low a symmetry the axes are the conductivity's principal ones, which are found anew at each doping and temperature.", "While one sign of carrier conducts, the coefficient depends on how the relaxation time changes with energy, and not on its length. The second set of values has scattering in proportion to the density of states, which in doped crystals missed measurements by more, nearly always falling short, and sometimes had the wrong sign.", "The highest power factor is sought among the dopings of 10¹⁷ to 10²¹ per cm³ that give the coefficient the carriers' own sign, and leave the Fermi level within 0.5 eV of the gap.", "Doping only moves the Fermi level in the static crystal's bands, which is crude at 10²¹ per cm³. Phonon drag and polarons are left out, and whether the crystal can be so doped or so heated isn't calculated.", "The remaining notes are on the crystal's structure and ground state.", "The gap in r²SCAN+rVV10 is typically 20 to 30% too narrow, by our tests."], "caution": "Some of these results are doubtful; see the notes after them.", "values": {"net_doping_per_cm3": [1e+18, 1e+19, 1e+20, 1e+21], "seebeck_coefficient_microvolt_per_K": {"300 K": [-729, -530, -332, -129], "600 K": [-752, -553, -354, -145], "900 K": [-758, -560, -360, -151]}, "seebeck_coefficient_with_scattering_by_density_of_states_microvolt_per_K": {"300 K": [-713, -515, -318, -129], "600 K": [-752, -554, -355, -150], "900 K": [-763, -564, -365, -158]}, "seebeck_coefficient_by_axis_microvolt_per_K": {"best conducting": {"300 K": [-726, -528, -329, -123], "600 K": [-746, -547, -348, -138], "900 K": [-753, -555, -355, -146]}, "second": {"300 K": [-748, -550, -352, -159], "600 K": [-777, -578, -379, -172], "900 K": [-777, -578, -379, -170]}, "third": {"300 K": [-708, -509, -312, -126], "600 K": [-746, -548, -349, -143], "900 K": [-756, -558, -358, -150]}}, "conductivity_over_relaxation_time_1e18_per_ohm_m_s": {"300 K": [0.0037, 0.037, 0.36, 3.2], "600 K": [0.0026, 0.025, 0.25, 2.2], "900 K": [0.0019, 0.019, 0.19, 1.6]}, "conductivity_over_relaxation_time_by_axis_1e18_per_ohm_m_s": {"best conducting": {"300 K": [0.0088, 0.088, 0.87, 7.7], "600 K": [0.0059, 0.059, 0.58, 5.1], "900 K": [0.0043, 0.043, 0.42, 3.7]}, "second": {"300 K": [0.0016, 0.016, 0.16, 1.5], "600 K": [0.0014, 0.014, 0.14, 1.3], "900 K": [0.0011, 0.011, 0.11, 1.1]}, "third": {"300 K": [0.00057, 0.0057, 0.055, 0.43], "600 K": [0.00036, 0.0036, 0.036, 0.31], "900 K": [0.00027, 0.0027, 0.026, 0.23]}}, "fermi_level_above_the_conduction_band_bottom_eV": {"300 K": [-0.17, -0.11, -0.05, 0.02], "600 K": [-0.38, -0.26, -0.14, -0.01], "900 K": [-0.6, -0.42, -0.24, -0.04]}, "conductivity_mass_in_electron_masses": {"300 K": [7.7, 7.7, 7.8, 8.8], "600 K": [11, 11, 11, 13], "900 K": [15, 15, 15, 17]}, "seebeck_mass_in_electron_masses": {"300 K": [6.2, 6.2, 6.1, 4.9], "600 K": [3.7, 3.7, 3.6, 2.9], "900 K": [2.6, 2.6, 2.5, 2.1]}, "highest_power_factor_over_relaxation_time_1e10_W_per_m_K2_s": {"300 K": 6.3, "600 K": 5.3, "900 K": 4.2}, "doping_at_that_power_factor_per_cm3": {"300 K": 5e+20, "600 K": 6e+20, "900 K": 6e+20}, "seebeck_coefficient_at_that_power_factor_microvolt_per_K": {"300 K": -191, "600 K": -200, "900 K": -203}, "gap_of_these_bands_eV": 5.31}, "structure": {"cell": {"a": 6.108, "b": 6.914, "c": 8.677, "alpha": 101.89, "beta": 104.39, "gamma": 112.24}, "sites": [["N", "1a", -0.0018, 0.0041, 0], ["N", "1a", 0.3488, 0.6954, 0.3934], ["H", "1a", 0.0405, 0.2438, 0.8786], ["H", "1a", 0.113, 0.57, 0.2154], ["H", "1a", 0.1634, 0.0605, 0.8185], ["H", "1a", 0.1299, 0.6432, 0.5428], ["H", "1a", 0.1507, 0.2295, 0.3344], ["H", "1a", 0.1828, -0.0161, 0.3172], ["H", "1a", 0.3468, 0.2976, 0.1199], ["H", "1a", 0.4494, 0.6494, 0.9764], ["H", "1a", 0.4438, 0.4433, 0.8469], ["H", "1a", 0.4912, 0.8565, 0.8123], ["H", "1a", 0.598, 0.7632, 0.2665], ["H", "1a", 0.6519, 0.1971, 0.4224], ["H", "1a", 0.6343, 0.436, 0.4053], ["H", "1a", 0.8255, 0.3774, 0.1152], ["H", "1a", 0.8781, 0.047, 0.047], ["H", "1a", 0.9843, 0.9833, 0.5288], ["Zn", "1a", 0.8973, 0.6668, 0.9552], ["C", "1a", 0.0028, 0.0694, 0.8477], ["C", "1a", 0.2594, 0.1303, 0.1265], ["C", "1a", 0.2671, 0.1494, 0.307], ["C", "1a", 0.3218, 0.7217, 0.5435], ["C", "1a", 0.414, 0.0128, 0.0811], ["C", "1a", 0.5257, 0.8408, 0.6951], ["C", "1a", 0.5385, 0.2856, 0.4332], ["C", "1a", 0.5675, 0.3587, 0.6169], ["C", "1a", 0.5835, 0.7883, 0.3906], ["C", "1a", 0.7698, 0.9348, 0.6924], ["C", "1a", 0.7973, 0.908, 0.5356], ["O", "1a", 0.2934, 0.8041, 0.0074], ["O", "1a", 0.3779, 0.2915, 0.6587], ["O", "1a", 0.5334, 0.5532, 0.9646], ["O", "1a", 0.6474, 0.1225, 0.1212], ["O", "1a", 0.795, 0.4906, 0.7182], ["O", "1a", 0.9667, 0.4939, 0.1023]], "relaxed_in": "r²SCAN+rVV10", "starting_structure": "a measured one from the Crystallography Open Database"}, "ground_state": {"method": "r²SCAN+rVV10", "program": "dft", "energy_above_hull_meV_per_atom": 128, "magnetic_order": "none"}, "notes_on_the_results": {"notes": ["The electrons are so heavy that they may hop rather than move in bands, which the calculation assumes.", "The bands are r²SCAN's, corrected by a fit to HSE06's own levels at 52 k-points. Near the edges the fit misses a point that is left out of it by about 12 meV, on average.", "The bands have a gap of 5.31 eV, against a gap of 4.10 eV in r²SCAN with spin–orbit coupling.", "Within 0.3 eV of their bottom, the conduction bands have minima at the zone-boundary point k = (0.5, −0.5, 0) (one valley). Here k is in the reciprocal axes of the conventional cell. Valleys with a barrier of under 15 meV between them count as one."]}, "run_times": {"this_property": ["r²SCAN single point, 2 runs (36 atoms): 9 s (40 k-points) and 16 s (120 k-points) on 16 vCPUs (AMD EPYC).", "r²SCAN single point with band energies, 3 runs (36 atoms, 40 k-points): from 10 s (bands at 15 k-points) to 24 s (bands at 155 k-points) on 16 vCPUs (AMD EPYC), summing to 47 s.", "r²SCAN+SOC single point with band energies, 5 runs (36 atoms, 40 k-points): from 32 s (bands at 10 k-points) to 73 s (bands at 74 k-points) on 16 vCPUs (AMD EPYC), summing to 4.5 min.", "Gaussian-process model of a hybrid's correction to the bands, 4 runs: 1 to 3 s each on 4 vCPUs (Intel Xeon), summing to 8 s.", "HSE06+SOC single point with band energies, 3 runs (36 atoms, 18 k-points, light settings): from 2.9 min (bands at 12 k-points) to 4.1 min (bands at 18 k-points) on 16 vCPUs (AMD EPYC), summing to 10 min.", "BoltzTraP2, band interpolation and Boltzmann transport (36 atoms, 22 bands, 173 irreducible k-points): 6 s on 4 vCPUs (Intel Xeon).", "BoltzTraP2, band interpolation and search for valleys (36 atoms, 22 bands, 173 irreducible k-points): 2 s on 4 vCPUs (Intel Xeon).", "Together these used 4.3 vCPU-hours."]}}